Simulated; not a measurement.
{"formula": "Ca8RhIn2", "space_group": "C2/m", "property": "electric field gradients and quadrupole couplings", "method": {"name": "r²SCAN", "program": "dft", "known_error": "In our tests on 74 crystals, 83 quadrupole couplings of various elements lay typically 10% from the measured ones, and within 25% four times in five, though small ones can be far off."}, "notes": ["The gradients are for atoms at rest. Vzz is the tensor's principal value of largest size. A coupling is the size of eQVzz/h, for the isotope's tabulated quadrupole moment Q (Stone, IAEA, INDC(NDS)-0833, 2021). A site's number counts its element's sites in the structure's order.", "Spin–orbit coupling is left out, which can move the gradients at and beside In. In our tests it moved some heavy elements' by next to nothing, and Bi's in Bi₂Se₃ by over half."], "caution": "Some of these results are doubtful; see the notes after them.", "values": {"sites": {"Ca1": {"Vzz_1e21_V_per_m2": 2.25, "asymmetry": 0.9, "isotope": "43Ca", "quadrupole_coupling_size_MHz": 2.22, "highest_NQR_line_MHz": 0.435}, "Ca2": {"Vzz_1e21_V_per_m2": -1.12, "asymmetry": 0.34, "isotope": "43Ca", "quadrupole_coupling_size_MHz": 1.11, "highest_NQR_line_MHz": 0.234}, "Ca3": {"Vzz_1e21_V_per_m2": 0.68, "asymmetry": 0.55, "isotope": "43Ca", "quadrupole_coupling_size_MHz": 0.668, "highest_NQR_line_MHz": 0.139}, "Ca4": {"Vzz_1e21_V_per_m2": 1.37, "asymmetry": 0.6, "isotope": "43Ca", "quadrupole_coupling_size_MHz": 1.35, "highest_NQR_line_MHz": 0.278}, "Rh": {"Vzz_1e21_V_per_m2": -5.51, "asymmetry": 0.44}, "In": {"Vzz_1e21_V_per_m2": -7.29, "asymmetry": 0.58, "Vzz_axis": "along b", "isotope": "115In", "quadrupole_coupling_size_MHz": 136, "highest_NQR_line_MHz": 22.1}}}, "structure": {"cell": {"a": 18.497, "b": 5.479, "c": 7.226, "beta": 109.99}, "sites": [["Ca", "4i", 0.0953, 0, 0.4111], ["Ca", "4i", 0.1486, 0, 0.9453], ["Ca", "4i", 0.2937, 0, 0.717], ["Ca", "4i", 0.4804, 0, 0.209], ["Rh", "2a", 0, 0, 0], ["In", "4i", 0.3214, 0, 0.3001]], "relaxed_in": "r²SCAN", "starting_structure": "a calculated one from the Alexandria database"}, "ground_state": {"method": "r²SCAN", "program": "dft", "energy_above_hull_meV_per_atom": 42, "magnetic_order": "none"}, "notes_on_the_results": {"notes": ["By Löwdin's projections, In's p orbital along the axis of Vzz holds 1.09 electrons, and the two across it 1.01 each on average. These counts move charge from anions to cations, so they compare only between sites with like neighbours, and to about 0.03 electron. In our tests an imbalance of under 0.2 electron followed the gradient poorly.", "At Ca1, Ca2, Ca3, Ca4 and Rh, a coarser mesh of k-points may change the gradient by up to a quarter, or by 0.04 × 10²¹ V/m² where it is small.", "Where the asymmetry is near 1, Vzz's sign and axis say little."]}, "run_times": {"this_property": ["r²SCAN single point with electric field gradients, 2 runs (11 atoms): 13 s (315 k-points) and 20 s (576 k-points) on 16 vCPUs (AMD EPYC).", "r²SCAN single point (11 atoms, 315 k-points): 18 s on 16 vCPUs (AMD EPYC).", "Together these used 14 vCPU-minutes."]}}